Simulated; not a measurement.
{"formula": "La3Y2", "space_group": "R-3m", "property": "magnetic ground state among collinear orders", "method": {"name": "r²SCAN", "program": "dft", "known_error": "On metals with no moment on V to Ni or in an f shell in our tests, it told rightly whether a magnet has a net moment or is an antiferromagnet in 4 of 7, gave moments to 7 of 18 that have no magnetic order, and made weak magnets' moments several times too large. Its competing phases and elements may have used any of our builds. Put on one zero, their energies agreed within 0.13 meV per atom in nine of ten, but about one magnetic run in fifty ended in another state."}, "notes": ["The moments are spins alone, and a site's is that within a sphere whose radius is about 0.4 of its atom's shortest bond.", "A label such as La1 counts that element's sites, in the structure's order.", "The polarisation is averaged over about 0.1 eV.", "r²SCAN can give a metal moments that are too large, or that the real one lacks, and can choose the wrong order."], "caution": "Some of these results are doubtful; see the notes after them.", "values": {"magnetic_order": "ferromagnetic", "kind_of_order_is_decided_in_this_method": false, "net_moment_μB_per_formula_unit": 0.73, "magnetisation_T": 0.047, "site_moments_μB": {"La1": -0.07, "Y": [0.51, 0.04]}, "spin_polarisation_at_fermi_level_percent": 8, "list_of_orders": [{"order": "parallel spins", "energy_meV_per_magnetic_atom": -39}, {"order": "spins opposed in all of the La1–Y pairs at 3.69 Å and none of the Y–Y pairs at 3.72 Å", "energy_meV_per_magnetic_atom": 0}, {"order": "spins opposed in 2/3 of the Y–Y pairs at 3.72 Å", "energy_meV_per_magnetic_atom": 6.6}]}, "structure": {"cell": {"a": 3.735, "c": 45.076}, "sites": [["La", "3a", 0, 0, 0], ["La", "6c", 0, 0, 0.2008], ["Y", "6c", 0, 0, 0.3995]], "relaxed_in": "r²SCAN", "starting_structure": "a calculated one from the Alexandria database"}, "ground_state": {"method": "r²SCAN", "program": "dft", "energy_above_hull_meV_per_atom": 13}, "notes_on_the_results": {"notes": ["A rougher run with slight opposed spins ended close enough in energy to parallel spins that those may not be the lowest, so the kind of order isn't decided.", "By their coarse meshes of k-points, the list's energies can be several meV off.", "This is the lowest state found from ten collinear starts. The list's distances and energies, per magnetic atom, are from rougher runs with fewer k-points, on the structure relaxed from parallel spins. With the two compared states relaxed and with the full k-points, the best other state lies 44 meV per magnetic atom higher. The list leaves out the state without moments, which lies at +66. One rougher run, whose opposed spins are slight within the atomic spheres, ended 10.2 meV per magnetic atom above parallel spins, and isn't counted among the other states. So parallel spins may lead by less or not at all. The atoms that count as magnetic here are half of the Y.", "In its magnetic order, a distortion shifts atoms by up to 0.02 Å, which is averaged out in the structure that is given."]}}